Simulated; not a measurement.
{"formula": "Sc4FeIr3", "space_group": "I4/mmm", "property": "altermagnetism and spin splitting", "method": {"name": "r²SCAN", "program": "dft", "known_error": "Its classing of a given order agreed with a second analysis for all 137 antiferromagnets in our tests, so it is as sure as the calculated order and structure."}, "notes": ["In the calculated order, spins are opposed in all of the Fe–Fe pairs at 4.48 Å and in none at 6.34 Å. The real crystal's pattern can be another.", "The values leave out spin–orbit coupling.", "The remaining notes are on the crystal's structure and ground state.", "r²SCAN puts the magnetic metals Cr, Fe and Co too low in energy beside many of their compounds, so one that has been made can seem unstable, most of all where that element is among its competing phases.", "r²SCAN can give a metal moments that are too large, or that the real one lacks, and can choose the wrong order."], "structure": {"cell": {"a": 4.484, "c": 13.204}, "sites": [["Sc", "8g", 0, 0.5, 0.1259], ["Fe", "2a", 0, 0, 0], ["Ir", "2b", 0, 0, 0.5], ["Ir", "4e", 0, 0, 0.2492]], "relaxed_in": "r²SCAN", "starting_structure": "a calculated one from the Alexandria database"}, "values": {"is_altermagnet": false, "largest_spin_moment_within_a_sphere_μB": 2.38}, "ground_state": {"method": "r²SCAN", "program": "dft", "energy_above_hull_meV_per_atom": 48, "magnetic_order": "antiferromagnetic"}, "notes_on_the_results": {"notes": ["It isn't an altermagnet, since a translation takes one spin's atoms to the other's, which makes the two spins' bands the same at every k-point. None of the orders that were searched is one."]}}